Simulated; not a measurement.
{"formula": "LaIn8", "space_group": "I4/mmm", "property": "Bader charges", "method": {"name": "r²SCAN, with Bader's analysis of the density", "program": "our DFT code", "known_error": "In our tests on over 100 crystals, our DFT code's and VASP's mean charges of an element differed by 0.01 e in the median, and by about 0.3 e at most, in perchlorates, where our DFT code's match a calculation with all the electrons."}, "notes": ["A Bader charge is not an oxidation state: in a salt it's usually smaller, and in an alloy it also counts how the atoms share the space.", "Our own script averages the atoms' charges, and gives any maximum of the density on a bond between two like atoms of a non-metal or metalloid to those atoms.", "Electrons between the atoms, as in an electride, count as an atom's unless the density has a maximum there."], "structure": {"cell": {"a": 9.994, "c": 4.806}, "sites": [["La", "2a", 0, 0, 0], ["In", "8h", 0.3232, 0.3232, 0], ["In", "8i", 0.3431, 0, 0]], "relaxed_in": "r²SCAN", "starting_structure": "a calculated one from the Alexandria database"}, "values": {"mean_charges_e": {"La": 1.33, "In": -0.17}, "mean_basin_volumes_Å3": {"La": 25.1, "In": 26.9}}, "ground_state": {"method": "r²SCAN", "program": "our DFT code", "energy_above_hull_meV_per_atom": 60, "magnetic_order": "none"}, "run_times": {"this_property": ["Our DFT code, r²SCAN single point with Bader charges (9 atoms, 360 k-points): 22 s on 4 vCPUs (AMD EPYC)."]}}